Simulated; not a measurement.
{"film": "amorphous In–Ga–Zn oxide (In:Ga:Zn = 2:1:1)", "defect": "one added H", "series": "Added H atoms in amorphous In–Ga–Zn oxide (In:Ga:Zn = 2:1:1), from site to site", "method": "Plane-wave PAW DFT in our DFT code, at the one k-point (¼, ¼, ¼) and at the film's own fixed lattice. r²SCAN found the structures, with the middle of a smooth cutoff at 330 eV in the searches and then at 540 eV. HSE06, DD-PBE0 and HISS are single points at those structures, at 510 eV. DD-PBE0 has 1/ε∞ = 0.267 of exact exchange, by the film's calculated ε∞, and HISS is a double range-separated hybrid. An even number of electrons was relaxed without spin, and then tested for a lower magnetic state in r²SCAN, but in the hybrids only at saddles with a narrow gap. \"HSE06, relaxed\" is no single point, but has each structure converged again in HSE06. At each charge DFT relaxed starting structures about the site, and for a full shell that stayed there a learned potential proposed more. The lowest form at the site was taken, which needn't be the lowest in the cell. Where hops were searched, it then settled, step by step, into any lower minimum that it reaches with its electrons kept, either over less than 0.2 eV or, if that minimum is no hop away, by a way no higher than its lowest hop. Values are for the settled form unless they say otherwise. H was searched throughout one sphere, of radius 3.5 Å about an O, so its forms lie at different places. At +1 it's a hydroxyl. At −1 it was searched as H⁻ on metal, and separately as a hydroxyl beside two electrons that metals trap within 4.2 Å of the H, and a level takes the lower of those in each method unless it says otherwise. That second search mostly began by drawing two metals together as the O between them made way. It had no learned potential, hops or settling, so how fast its form arises is unknown, and charge 0 wasn't started from it. A formation energy has the Fermi level at the conduction edge, counts O from ½O₂ and H from ½H₂ at rest, and has Kumagai and Oba's correction for a charge's images. A level (q/q′) is the Fermi level at which those charges tie. Levels are counted from the same method's conduction edge in the perfect cell, with its atoms at rest, so a negative one is in the gap and a positive one in the band. That edge is at Γ, from a 2×2×2 mesh. Electrons that spread over more than a quarter of the atoms are the band's, and give no value. Atoms' shares and charges, lengths and harmonic wavenumbers are r²SCAN's. A free energy adds the ideal gas and three modes for each atom that comes or goes, and no other change in the film's vibrations or edges. To see whether the glass itself had relaxed, each full shell's form was undone, with any missing O put back in the best of up to 25 holes. A form one hop away wasn't, and may include such a gain. It's the end of one of the lowest few hops, and others may end lower. In, Ga and Zn count as bonded to O within 2.65, 2.35 and 2.5 Å, and to H within 2.45, 2.2 and 2.25. A bond to O is broken or made if it passes that by 0.15 Å on both sides. Coordinates are in Å from the O, the vacant site, the H or the middle of two H.", "film's_making": "The film is modelled by 8 cubic, periodic and stoichiometric cells of 171 atoms, with no surface and no hydrogen of their own. A learned potential cooled each from a melt, at 10 K/ps from 1,900 to 700 K, at no pressure. r²SCAN relaxed the cells to zero pressure, though a cube keeps a shear stress of about 1 GPa, and aged them: it put a vacancy (neutral, and +2) or a proton at each O, or a hydride beside each metal atom, relaxed, undid that and relaxed again, and kept any form that was over 0.04 eV lower with no O–O or metal–metal bond. A wider search can still find lower ones. A sputtered or ALD film isn't made so, and its structure may differ.", "known_errors": "At 34 sites r²SCAN's search was repeated with twice the effort and another seed. Of their 60 forms, 49 kept their energy within 0.05 eV. Seven came out lower, by up to 0.4 eV (about 30% of r²SCAN's gap), and four higher, by up to 0.75. Forms in five compositions were relaxed again in cells eight times as large, in r²SCAN at the lower cutoff and with no new search. Some bare vacancies then gave their electrons to the band, and fell by 0.4 to 1.5 eV (30% of r²SCAN's gap or more), so the small cell can hold forms that a film wouldn't. They were all three neutral ones whose filled level lay within 0.3 eV of the conduction edge, three of 13 from there to 0.7, and seven of nine at +1 within 0.6, but none of 13 deeper forms. With electrons kept at the defect, 39 levels moved by 0.05 eV (root mean square; 4% of that gap), and 81 formation energies by 0.06, but 20 others, in which more than five atoms move over 0.5 Å, by 0.18 (15%). At the same structures, 16 r²SCAN levels differed in VASP by 0.04 eV, and 40 formation energies by 0.07 (root mean squares; 3 and 5% of the gap). From each method's conduction edge, 29 levels lay on average 0.57 eV higher in r²SCAN than in the RPA with G₀W₀'s edge, and 0.40 higher in HSE06 (19 and 14% of G₀W₀'s gap). DD-PBE0's and HISS's differed from the RPA's by 2 and 5% of it (root mean squares), though their gaps are 17% wider. Those tests were made before the hydroxyl was searched at −1. With about twice the starts its energy stayed within 0.05 eV at 17 of 24 sites, fell at six, by up to 0.3 eV (about 25% of r²SCAN's gap), and rose at one, by 0.4. A site then also starts from the whole cell's other minima, which lowered about one in eight, by a median of 0.3 eV and up to 1.2. Others may be missed by as much. In cells eight times as large, 20 forms with two electrons trapped beside one H were relaxed again too. Five of the nine whose filled level lay over r²SCAN's conduction edge or within 0.3 eV of it gave them to the band, but none of 11 deeper ones. With their electrons kept, their levels moved by 0.05 eV (root mean square; 3% of r²SCAN's gap). With the hydroxyl, 13 r²SCAN levels differed in VASP by 0.02 eV (2% of the gap), and 11 lay on average 0.57 eV over the RPA's, HSE06's 0.36 over, DD-PBE0's 0.04 under and HISS's 0.06 over (19, 12, 1 and 2% of G₀W₀'s gap). The correction for images puts its whole charge at the H, which by a model of two point charges lowers its level by about 0.02 eV.", "lab_check": "We found no measured thermodynamic level or formation energy of this defect in an amorphous film, so those and their trends with composition are unchecked. r²SCAN and HSE06 make H a shallow donor in crystalline ZnO, In₂O₃ and β-Ga₂O₃, as H or muonium is observed to be, while DD-PBE0 and HISS put its (+1/−1) level 0.3 eV under β-Ga₂O₃'s conduction edge. In dense amorphous InGaZnO₄ each method makes the lowest H⁺ stabler than the lowest H⁻ up to the conduction edge, in all eight cells, and in HSE06 no neutral atom was stable at any of 58 sites, as measured carriers and muons imply. A hydroxyl beside two trapped electrons, which was searched after that check, is stabler than the cell's lowest H⁺ at the edge in one of them in DD-PBE0 and HISS, and in none in r²SCAN or HSE06. With no bar set, H⁻'s filled level there (at the 50 or so sites where it stood out from the valence band) was on average 27% shallower in HSE06 than a measured state that grows with H but may be OH's, and 3 to 6% deeper in HISS and DD-PBE0. Five of hydrogen's harmonic wavenumbers in crystalline ZnO and In₂O₃ were 5.3% from measured ones in r²SCAN (root mean square, with the stretches' anharmonicity taken out), which just misses our bar of 5%. HSE06's gap of amorphous InGaZnO₄ is 21% under measured ones, and DD-PBE0's and HISS's are 8 to 9% over.", "cell": {"atoms": "In36 Ga18 Zn18 O99", "side_Å": 12.94, "film's_density_g/cm³": 6.1}, "site": "cell 8, site 126, an O that was chosen at random, apart from its cell's others", "cell's_gap_eV": {"r²SCAN": 1.18, "HSE06": 2.25, "DD-PBE0": 3.1, "HISS": 3.16, "HSE06, relaxed": 2.33}, "calculated_static_permittivity_in_the_correction": 13.8, "charges": [{"charge": "+1", "starting_structures": "58, of which 23 went to another place or bonding", "hydrogen_is": "a hydroxyl", "hydrogen": [{"nearest_O_Å": 0.972, "next_O_Å": 2.41, "between_those_O_Å": 3.32, "nearest_O's_metals": "Zn at 2.08 Å (4 O), In at 2.17 Å (6 O), Zn at 2.21 Å (6 O)", "Bader_charge_e": 0.58}], "from_the_chosen_site_Å": 4.1, "film's_change": {"furthest_move": "Ga by 1.47 Å", "move_over_0.5_Å": "1 Ga", "bonds_broken": "1 In–O and 2 Ga–O", "bonds_made": "1 In–O, 1 Ga–O and 1 Zn–O"}, "atoms_within_3.5_Å_xyz": "H 0.00 0.00 0.00; O 0.93 -0.05 -0.29; O -2.26 -0.78 0.27; Zn 0.87 -0.61 -2.30; In 1.98 -0.49 1.55; Zn 1.61 1.87 -1.16; O 0.25 -1.40 2.42; O 0.06 2.85 -0.21; O -1.83 1.38 -1.73; Ga -1.77 2.26 -0.17; Zn -2.12 -0.49 -1.91; Zn -1.48 -1.75 1.79; O -1.91 1.82 1.56; O 1.03 1.34 2.62; O -0.74 -1.58 -2.84; O 1.00 1.15 -3.01", "H's_wavenumbers_cm⁻¹": [3641, 967, 677], "formation_energy_eV": {"r²SCAN": -0.8, "HSE06": -0.68, "DD-PBE0": -0.33, "HISS": -0.44, "HSE06, relaxed": -0.64}, "of_which_the_images'_correction_in_r²SCAN_eV": 0.1, "to_add_for_a_free_energy_eV": {"for its H, against 0.05 bar of H₂": {"100 °C": 0.44}}}, {"charge": "0", "searched_without": "any start from the hydroxyl beside trapped electrons, which with one electron may be a form too, and the lowest", "starting_structures": "2, of which 1 gave electrons to the conduction band", "hydrogen_is": "H on metal", "hydrogen": [{"nearest_O_Å": 2.356, "its_metals": "Ga at 1.90 Å (5 O)", "Bader_charge_e": -0.1}], "from_the_chosen_site_Å": 2.56, "film's_change": {"furthest_move": "O by 0.74 Å", "move_over_0.5_Å": "1 O", "bonds_broken": "1 In–O and 1 Zn–O", "bonds_made": "2 Zn–O"}, "formation_energy_eV": {"r²SCAN": 2.16, "HSE06": 2.43, "DD-PBE0": 2.45, "HISS": 2.63, "HSE06, relaxed": 2.42}}, {"charge": "−1", "searched_as": "H⁻ on metal", "starting_structures": "45, of which 9 went to another place or bonding and 10 gave electrons to the conduction band", "hydrogen_is": "H on metal", "hydrogen": [{"nearest_O_Å": 2.531, "its_metals": "Ga at 1.61 Å (5 O)", "Bader_charge_e": -0.46}], "from_the_chosen_site_Å": 2.45, "film's_change": {"furthest_move": "O by 0.82 Å", "move_over_0.5_Å": "1 O and 1 Zn", "bonds_broken": "1 In–O and 2 Zn–O", "bonds_made": "3 Zn–O"}, "atoms_within_3.5_Å_xyz": "H 0.00 0.00 0.00; Ga -1.34 -0.45 0.76; O 1.82 -1.76 -0.09; O -2.39 -0.48 -0.90; In -0.09 -2.19 -1.41; O -0.79 -2.46 0.44; O -1.74 1.35 1.43; Ga -1.59 0.65 -2.10; O -0.71 2.13 -1.54; Zn 0.07 1.61 2.20; O -0.27 -1.15 2.47; O 2.12 1.22 -1.26; O 1.95 1.05 1.70; O -0.20 -0.59 -2.72; Ga 0.97 2.55 -0.78; Ga 0.98 -2.30 1.59; In 3.07 0.05 0.20; Zn 1.61 0.27 -2.86; O 0.21 3.27 0.82", "H's_wavenumbers_cm⁻¹": [1748, 868, 744], "highest_filled_Kohn–Sham_level_with_over_8%_on_H,_where_near_or_over_the_valence_edge_eV": {"r²SCAN": -0.83, "HSE06": -1.72, "DD-PBE0": -2.55, "HISS": -2.54, "HSE06, relaxed": -1.74}, "formation_energy_eV": {"r²SCAN": 1.4, "HSE06": 1.36, "DD-PBE0": 1.0, "HISS": 1.13, "HSE06, relaxed": 1.33}, "of_which_the_images'_correction_in_r²SCAN_eV": 0.1, "to_add_for_a_free_energy_eV": {"for its H, against 0.05 bar of H₂": {"100 °C": 0.32}}}, {"charge": "−1", "searched_as": "a hydroxyl beside two trapped electrons", "starting_structures": "97, of which 14 went to another place or bonding, 2 trapped their charge elsewhere in the film and 38 gave electrons to the conduction band", "hydrogen_is": "a hydroxyl", "hydrogen": [{"nearest_O_Å": 0.977, "next_O_Å": 1.73, "between_those_O_Å": 2.7, "nearest_O's_metals": "Ga at 1.91 Å (5 O), Zn at 2.15 Å (4 O)", "Bader_charge_e": 0.59}], "trapped_electrons": {"of_the_highest_filled_level": "In with 3 O has 25% (and gains 0.79 e), Zn with 3 O has 14% (and gains 0.30 e)", "closest_of_those_metals": "In–Zn at 2.61 Å, against 3.19 in the perfect film"}, "from_the_chosen_site_Å": 3.11, "film's_change": {"furthest_move": "O by 2.83 Å", "move_over_0.5_Å": "1 O, 1 Zn and 1 In", "bonds_broken": "1 In–O, 1 Ga–O and 3 Zn–O", "bonds_made": "3 Zn–O"}, "atoms_within_3.5_Å_xyz": "H 0.00 0.00 0.00; O -0.69 0.69 0.10; O 1.12 -1.31 0.11; Ga -2.22 -0.02 0.99; O 1.44 1.59 -1.26; In 2.43 0.49 0.26; O -1.03 -1.02 2.22; Ga 0.51 -1.95 1.75; O 1.35 1.38 1.85; Zn -0.48 1.91 1.85; In -1.23 -2.17 -1.07; O -0.99 -0.43 -2.49; Zn 0.77 0.52 -2.75; Ga 0.15 2.83 -0.87; Ga -2.26 0.93 -1.97; O -3.20 0.05 -0.67; O -1.53 2.56 -1.63; O -2.44 1.75 1.67", "H's_wavenumbers_cm⁻¹": [3404, 1121, 861], "trapped_electrons'_Kohn–Sham_level_eV": {"r²SCAN": -0.39, "HSE06": -1.0, "DD-PBE0": -1.79, "HISS": -1.58, "HSE06, relaxed": -1.05}, "formation_energy_eV": {"r²SCAN": 0.85, "HSE06": 0.62, "DD-PBE0": 0.26, "HISS": 0.39, "HSE06, relaxed": 0.59}, "of_which_the_images'_correction_in_r²SCAN_eV": 0.09, "relaxed_at_+1,_in_r²SCAN_at_the_lower_cutoff": {"over_the_form_given_at_+1_eV": 1.47, "film's_furthest_atom_from_its_first_place_Å": 2.64}}], "level_(+1/−1)_from_the_conduction_edge_eV": {"r²SCAN": 0.82, "HSE06": 0.65, "DD-PBE0": 0.3, "HISS": 0.41, "HSE06, relaxed": 0.62}, "that_level_with_each_form_at_−1_eV": {"searched as H⁻ on metal": {"r²SCAN": 1.1, "HSE06": 1.02, "DD-PBE0": 0.66, "HISS": 0.78, "HSE06, relaxed": 0.99}, "searched as a hydroxyl beside two trapped electrons": {"r²SCAN": 0.82, "HSE06": 0.65, "DD-PBE0": 0.3, "HISS": 0.41, "HSE06, relaxed": 0.62}}, "stable_charge_at_the_conduction_edge,_before_any_hop": {"r²SCAN": "+1", "HSE06": "+1", "DD-PBE0": "+1", "HISS": "+1", "HSE06, relaxed": "+1"}, "those_methods_agree_on_it": true, "notes": ["At charge +1, it settled outside the places or the bonding that were searched, and the values are for where it went.", "At charge +1, the film doesn't go back once the defect is undone, but in r²SCAN stays 0.51 eV over where it began.", "In the second form at −1, the film doesn't go back once the defect is undone, but in r²SCAN stays 1.78 eV over where it began."], "note_on_the_runs": "A run of rough relaxations has up to four, with the time of all and the steps of the longest.", "run_times": ["rough r²SCAN relaxations of a search, in our DFT code, 33 runs (171 to 172 atoms): 51 to 753 s each on 8 vCPUs (AMD EPYC).", "relaxations with a learned potential, and not DFT, 2 runs (172 atoms): 4 to 7 s each on one shared H100.", "r²SCAN relaxation and single point, in our DFT code, 8 runs (171 to 172 atoms): 179 to 321 s each on 8 vCPUs (AMD EPYC, Intel Xeon).", "single points in HSE06, DD-PBE0, HISS, with the search for lower states, in our DFT code, 4 runs (171 to 172 atoms): 41 to 102 s each on one H200.", "HSE06 relaxation and single point, in our DFT code, 4 runs (171 to 172 atoms): 21 to 44 s each on one H200.", "r²SCAN force constants by finite differences, in our DFT code, 3 runs (172 atoms): 241 to 529 s each on 8 vCPUs (AMD EPYC, Intel Xeon).", "the molecule H₂ in each method, in our DFT code (2 atoms): 179 s on 8 vCPUs (AMD EPYC).", "rough r²SCAN relaxations of a search, in our DFT code, 27 runs (171 to 172 atoms): 111 to 2,335 s each on 4 vCPUs (AMD EPYC, Intel Xeon).", "single points in HSE06, DD-PBE0, HISS, with the search for lower states, in our DFT code (172 atoms): 42 s on one H100.", "HSE06 relaxation and single point, in our DFT code (172 atoms): 30 s on one H100.", "single points in r²SCAN, HSE06, DD-PBE0, HISS, with the search for lower states, in our DFT code (171 atoms): 142 s on one H100.", "single points in HSE06, with the search for lower states, in our DFT code (171 atoms): 44 s on one H200."]}